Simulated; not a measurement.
{"film": "amorphous InGaZnO₄ of low density (5.53 g/cm³)", "defect": "one H in an oxygen vacancy", "method": "Plane-wave PAW DFT in VASP 6.6.1, with the potentials In_d, Ga_d_GW, Zn, O and H, at 450 eV, in a periodic amorphous cell of about 72 metal atoms, made self-consistent at the one k-point (¼, ¼, ¼). Each run begins with a rough one in PBEsol, which in a charged cell gives a BRMIX warning, as it starts from neutral atoms. Every run is a single point at a structure that r²SCAN relaxed in our DFT code, in a cell that a learned potential had quenched. A defect's structure is a minimum from a search about one site. It needn't be the lowest there, nor its charge the stable one. The cell has one defect for about 100 O, and a uniform background cancels any charge. Its O are matched to the perfect film's by the least movement, which also names any vacant site, and a distance from the defect is from the nearest of that site and its H. r²SCAN and LAK are meta-GGAs, and HSE06 is a screened hybrid. A quadrupole coupling, as NMR sees it, is C_Q = eQV_zz/h, where V_zz is the largest principal value in size of the electric field gradient at the nucleus, with the atoms at rest and no spin. η is that tensor's asymmetry, from 0 to 1, and near 1 the sign of C_Q means little. Q is 2.85783 for ²H, −25.58 for ¹⁷O, 772 for ¹¹⁵In, 107 for ⁷¹Ga and 122 for ⁶⁷Zn, in mb (Pyykkö, Mol. Phys. 116, 1328, 2018), the last good to 8%. The cores are frozen, so their polarisation is left out. The atoms described are any H, any hydroxyl's O, the nearest metal to any H on metal and, where electrons are trapped, the nearby metal or pair of metals whose spheres gain most s electrons in r²SCAN. Beside an H, those must also match the metals that hold the electrons in our DFT code. If that leaves no O or no metal, the most changed one is added, which is that within 4 Å whose 1s level the defect moves most, up or down. In, Ga and Zn count as bonded to O within 2.65, 2.35 and 2.5 Å, and to H within 2.45, 2.2 and 2.25, and H to O within 1.3.", "film's_making": "The film is modelled by 8 cubic, periodic and stoichiometric cells of 168 atoms, with no surface and no hydrogen of their own. A learned potential cooled each from a melt, at 10 K/ps from 1,900 to 700 K, in a swollen box that it then released, which left it less dense, with wider voids. r²SCAN relaxed the cells to zero pressure, though a cube keeps a shear stress of about 1 GPa, and aged them: it put a vacancy (neutral, and +2) or a proton at each O, or a hydride beside each metal atom, relaxed, undid that and relaxed again, and kept any form that was over 0.04 eV lower with no O–O or metal–metal bond. A wider search can still find lower ones. A sputtered or ALD film isn't made so, and its structure may differ.", "known_errors": "Against PySCF's r²SCAN with all electrons in 11 small molecules, the gradients at In, Ga and Zn were on average 10 to 12% too small with the usual potentials, and 2 to 4% with semicore ones, which free the next s and p shells. With either they were about 4% too small at O, and 3% too large at H. In four cells of amorphous InGaZnO₄, semicore potentials raised In's by 10%, Ga's by 9% and Zn's by 4%. No value here is corrected for that. In five defects' cells with the usual potentials, a cutoff of 600 eV or four k-points moved an element's in r²SCAN by under 1% on average. No larger cell was tried, and no second code has repeated a film.", "lab_check": "Against seven measured couplings of Zn, Ga and O in crystalline oxides and hydroxides, r²SCAN's median miss was 20%, which misses our bar of 15%, LAK's 20% and HSE06's 18%. r²SCAN's were 20 to 26% too small at three Ga, 43% at the one Zn, and up to 17% too large at three O. With semicore potentials, which we tried afterwards, its median miss was 18%. We found none at In or H, or in a film.", "series": "Quadrupole couplings: single H atoms in oxygen vacancies in amorphous InGaZnO₄ of low density (5.53 g/cm³)", "cell": {"name": "cell 7, site 136", "atoms_with_no_defect": "In24 Ga24 Zn24 O96", "side_Å": 13.14, "film's_density_g/cm³": 5.53}, "charge": "+1", "hydrogen_is": "H on metal", "metals_about_the_vacant_site_in_the_perfect_film": "InGaZn", "atoms_within_4_Å_of_the_defect_or_described_below,_by_their_numbers_in_this_cell,_xyz_in_Å": "the vacant site: 0.28 -0.07 -0.17; H 167: 0.00 0.00 0.00; Zn 57: 0.55 0.87 1.50; In 4: -1.59 -0.83 -0.63; O 156: 0.47 2.42 -0.75; Ga 31: 1.63 1.47 -1.88; O 154: -0.85 0.11 2.59; O 109: 0.89 0.09 -2.89; O 130: -0.62 -2.72 -0.27; O 99: -2.58 1.19 -0.32; O 162: 2.42 0.24 2.10; Zn 62: -1.03 -2.00 2.26; O 83: -2.57 -1.48 1.18; O 152: 3.16 0.99 -1.08; Zn 67: -1.49 2.73 -0.92; In 16: 1.24 -3.33 -0.89; Zn 54: 3.70 0.14 0.58; In 6: -2.96 0.49 1.92; O 102: 1.40 2.65 1.93; O 128: 2.45 -2.42 -2.20; O 108: 0.80 -2.39 2.91; Ga 32: 1.45 3.59 0.26; O 148: -3.33 -1.35 -1.57; Ga 41: 1.82 -1.35 -3.61", "about_this_form": ["The film doesn't go back once this defect is undone, so its changes include a lasting rearrangement."], "nuclei": [{"nucleus": "²H of atom 167", "is": "an H on metal", "neighbours_(and_how_many_O_each_metal_has)": "Zn at 1.82 Å (3 O), In at 1.90 Å (4 O); nearest O at 2.58 and 2.73 Å", "C_Q_MHz": {"r²SCAN": 0.049, "LAK": 0.05, "HSE06": 0.051}, "η": {"r²SCAN": 0.25, "LAK": 0.25, "HSE06": 0.24}}, {"nucleus": "¹⁷O of atom 156", "is": "the most changed O within 4 Å", "neighbours_(and_how_many_O_each_metal_has)": "Ga at 1.84 Å (4 O), Ga at 1.88 Å (4 O), Zn at 1.99 Å (4 O)", "from_the_defect_Å": 2.56, "in_the_perfect_film": "Ga at 1.82 Å (4 O), Ga at 1.89 Å (4 O), Zn at 1.97 Å (4 O)", "moved_from_there_Å": 0.33, "in_the_perfect_film_in_r²SCAN": {"C_Q_MHz": 5.88, "η": 0.01}, "C_Q_MHz": {"r²SCAN": 5.31, "LAK": 5.02, "HSE06": 5.47}, "η": {"r²SCAN": 0.1, "LAK": 0.1, "HSE06": 0.07}}, {"nucleus": "⁶⁷Zn of atom 57", "is": "the nearest metal to an H on metal", "neighbours": "O at 1.93, 2.02 and 2.06 Å; H at 1.82 Å; nearest metal Ga at 3.10 Å", "from_the_defect_Å": 1.82, "in_the_perfect_film": "O at 1.93, 1.96, 2.00 and 2.07 Å; nearest metal Zn at 3.00 Å", "moved_from_there_Å": 0.07, "in_the_perfect_film_in_r²SCAN": {"C_Q_MHz": 20.2, "η": 0.5}, "C_Q_MHz": {"r²SCAN": -20.4, "LAK": -20.7, "HSE06": -21.3}, "η": {"r²SCAN": 0.4, "LAK": 0.43, "HSE06": 0.4}}], "other_atoms_within_4_Å": {"columns": "the atom (and its neighbours), its distance from the defect in Å, C_Q in MHz in the perfect film in r²SCAN, the same here in r²SCAN, LAK and HSE06, and η here in r²SCAN", "rows": ["In 4 (4 O and 1 H, was 5 O) 1.90 289 -267 -265 -285 0.85", "Ga 31 (4 O) 2.66 14.0 19.3 19.2 19.9 0.84", "O 154 (InZn3) 2.73 1.62 -1.73 -1.66 -1.71 0.89", "O 109 (Ga3) 2.79 4.34 -3.53 -3.29 -3.66 0.63", "O 130 (In3) 2.79 3.36 3.20 2.97 3.40 0.80", "O 99 (In2GaZn) 2.86 -2.72 -2.43 -2.35 -2.51 0.86", "O 162 (GaZn3) 3.14 -2.93 -2.87 -2.70 -3.00 0.88", "Zn 62 (4 O) 3.19 -26.4 -28.1 -28.6 -28.9 0.95", "O 83 (In3Zn) 3.19 1.54 1.38 1.39 1.37 0.86", "O 152 (InGaZn) 3.20 5.39 5.56 5.16 5.76 0.64", "Zn 67 (4 O) 3.24 9.5 9.0 9.2 9.1 0.55", "In 16 (4 O) 3.47 319 293 287 315 0.52", "Zn 54 (4 O) 3.50 31.7 31.0 31.7 31.4 0.57", "In 6 (6 O) 3.56 -227 -192 -191 -203 0.99", "O 102 (GaZn3) 3.57 2.21 1.88 1.75 2.00 0.43", "O 128 (InGaZn) 3.79 -4.69 4.43 4.16 -4.64 1.00", "O 108 (Ga2Zn) 3.85 5.07 5.23 4.88 5.43 0.53", "Ga 32 (4 O) 3.87 19.5 16.6 16.7 17.3 0.54", "O 148 (In2Zn) 3.93 -3.28 -4.02 -3.86 -4.19 0.93", "Ga 41 (4 O) 3.98 17.8 17.3 17.5 17.8 0.65"]}, "run_times": ["r²SCAN ground state, with core levels and field gradients, in VASP, 2 runs (168 atoms): 681 to 736 s each on 16 vCPUs (AMD EPYC, Intel Xeon).", "LAK ground state, with core levels and field gradients, in VASP (168 atoms): 917 s on 16 vCPUs (Intel Xeon).", "HSE06 ground state, with core levels and field gradients, in VASP (168 atoms): 2,640 s on 16 vCPUs (Intel Xeon)."]}